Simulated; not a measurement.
{"formula": "Fe2Pd3Au3", "space_group": "Pmmm", "property": "relaxed structure and formation energy", "method": {"name": "r²SCAN", "program": "our DFT code", "known_error": "On magnetic metals in our tests, it missed measured formation enthalpies by 0.08 eV per atom and volumes by 2% on average. Its competing phases and elements may have used any of our builds. Put on one zero, their energies agreed within 0.13 meV per atom in nine of ten, but about one magnetic run in fifty ended in another state."}, "notes": ["A learned potential took the relaxation's first steps, and DFT finished it. No distortion of lower symmetry was looked for, except any that an order of spins or orbitals brings, so the crystal may be unstable against one.", "The values with spin–orbit coupling rest on a further run, with no atom moved and the spins started along c. All the others leave it out. In our tests on six compounds, our DFT code and VASP differed by 0.01 eV per atom on average in the coupling's effect on the formation energy.", "The hull is built from a list of measured and predicted phases of these elements, in the same method. Most of those were relaxed by a learned potential and then loosely by DFT, which in a few left the potential's cell as it was.", "In our tests the cohesive energies of 22 transition metals missed by 0.4 eV per atom on average, and a compound carries its elements' errors in proportion.", "The states at the Fermi level are averaged over about 0.1 eV.", "A label such as Pd1 counts that element's sites, in the structure's order.", "The formation energy is relative to ferromagnetic bcc Fe, fcc Pd (ferromagnetic in r²SCAN, unlike the real metal; the moments lower that metal by about 10 meV per Pd atom) and fcc Au.", "Our list of phases has no other structure of this formula, so none was compared.", "The relaxed crystal is itself among the listed phases, one from the Materials Project.", "r²SCAN puts the magnetic metals Cr, Fe and Co too low in energy beside many of their compounds, so one that has been made can seem unstable, most of all where that element is among its competing phases. In our tests, the formation energies of CoSb, Co₂P, Zr₂Co, HfCo₂, FeGe, FeSi and Cr₃Si lay about 0.1 to 0.2 eV per atom above measured ones, but those of Pt's alloys with Cr or Fe (CrPt₃, FePt, FePt₃ and Fe₃Pt) lay about as far below.", "r²SCAN can give a metal moments that are too large, or that the real one lacks, and can choose the wrong order."], "structure": {"cell": {"a": 3.992, "b": 3.993, "c": 7.72}, "sites": [["Fe", "2q", 0, 0, 0.2405], ["Pd", "1b", 0.5, 0, 0], ["Pd", "1e", 0, 0.5, 0], ["Pd", "1g", 0, 0.5, 0.5], ["Au", "1d", 0.5, 0, 0.5], ["Au", "2t", 0.5, 0.5, 0.2463]], "relaxed_in": "r²SCAN", "before_relaxation": {"source": "a calculated one from the Materials Project", "space_group": "Pmmm", "cell": {"a": 3.985, "b": 3.989, "c": 7.783}, "sites": [["Fe", "2q", 0, 0, 0.2414], ["Pd", "1b", 0.5, 0, 0], ["Pd", "1e", 0, 0.5, 0], ["Pd", "1g", 0, 0.5, 0.5], ["Au", "1d", 0.5, 0, 0.5], ["Au", "2t", 0.5, 0.5, 0.2466]]}}, "values": {"formation_energy_eV_per_atom": -0.09, "energy_above_hull_meV_per_atom": 34, "cohesive_energy_eV_per_atom": 4.08, "band_gap_eV": 0.0, "states_at_fermi_level_per_eV_per_atom": 0.37, "unenhanced_sommerfeld_coefficient_mJ_per_K2_per_mol_of_atoms": 0.87, "density_g_per_cm3": 13.79, "volume_Å3_per_atom": 15.38, "magnetic_order": "antiferromagnetic", "kind_of_order_is_decided_in_this_method": true, "net_moment_μB_per_formula_unit": 0.0, "formation_energy_with_spin_orbit_eV_per_atom": -0.104, "band_gap_with_spin_orbit_eV": 0.0, "states_at_fermi_level_with_spin_orbit_per_eV_per_atom": 0.37, "dimensions_of_bonding": 3, "is_polar": false, "nearest_neighbours_Å": {"Fe–Pd": 2.73, "Pd–Au": 2.76, "Au–Au": 2.8}, "neighbours": {"Fe": "6 Pd (4 at 2.73 and 2 at 2.83 Å) and 6 Au (4 at 2.82 and 2 at 2.83 Å) [cuboctahedron]", "Pd1": "4 Fe at 2.73 Å, 4 Au at 2.76 Å and 4 Pd at 2.82 Å [cuboctahedron]", "Pd2": "4 Fe at 2.73 Å, 4 Au at 2.76 Å and 4 Pd at 2.82 Å [cuboctahedron]", "Pd3": "8 Au (4 at 2.80 and 4 at 2.82 Å) and 4 Fe at 2.83 Å [cuboctahedron]", "Au1": "4 Au at 2.80 Å, 4 Pd at 2.82 Å and 4 Fe at 2.83 Å [cuboctahedron]", "Au2": "6 Pd (4 at 2.76 and 2 at 2.80 Å), 2 Au at 2.80 Å and 4 Fe at 2.82 Å [cuboctahedron]"}, "shortest_distances_of_other_pairs_Å": {"Fe–Fe": 3.71}, "lowest_mixture_of_other_formulas": [{"formula": "FePd2Au", "space_group": "P4/mmm", "share_of_atoms": 0.577, "formation_energy_eV_per_atom": -0.16, "structure_is_from": "OQMD"}, {"formula": "Pd3Au8", "space_group": "C2/m", "share_of_atoms": 0.317, "formation_energy_eV_per_atom": -0.099, "structure_is_from": "Alexandria"}, {"formula": "Fe", "share_of_atoms": 0.106}], "energy_above_that_mixture_meV_per_atom": 34}, "run_times": {"relaxation_and_ground_state": ["The learned potential PET-OMat, first guess at the structure, which DFT may not use (8 atoms): 10 s on 4 vCPUs (AMD EPYC).", "Our DFT code, r²SCAN single point, 3 runs (8 atoms, spin-polarised): from 49 s (64 k-points) to 80 s (320 k-points, light settings) on 4 vCPUs (Intel Xeon), summing to 3.4 min.", "Our DFT code, r²SCAN single point, 5 runs (16 atoms, spin-polarised, light settings): from 16 s (140 k-points) to 2.8 min (150 k-points) on 16 vCPUs, summing to 4.1 min.", "Our DFT code, r²SCAN relaxation, 4 runs (spin-polarised): from 19 s (8 atoms, 294 k-points, 6 steps) to 45 s (16 atoms, 160 k-points, 6 steps) on 16 vCPUs (AMD EPYC), summing to 2.1 min.", "Our DFT code, r²SCAN single point, 6 runs (8 atoms, light settings): from 15 s (280 k-points) to 39 s (280 k-points, spin-polarised) on 4 vCPUs (Intel Xeon), summing to 3.0 min.", "Our DFT code, r²SCAN single point, 11 runs (spin-polarised): from 11 s (16 atoms, 150 k-points, light settings) to 36 s (16 atoms, 160 k-points, light settings) on 16 vCPUs, summing to 3.7 min.", "Our DFT code, r²SCAN single point with band energies (16 atoms, 360 k-points, bands at 190 k-points, spin-polarised): 56 s on 16 vCPUs (AMD EPYC).", "Our DFT code, r²SCAN single point with density of states (16 atoms, 72 k-points, 576-point k-mesh for the density of states, spin-polarised): 23 s on 16 vCPUs (Intel Xeon).", "Our DFT code, r²SCAN+SOC single point with density of states (16 atoms, 72 k-points, 576-point k-mesh for the density of states): 90 s on 16 vCPUs (AMD EPYC).", "Together these used 3.8 vCPU-hours."]}}